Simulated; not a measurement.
{"fragment": "Ru(CH3C(CH)C(CH2)CH3)", "formula": "RuC6H9", "covered_by": "Si*, 14 in the cell, or 14.4 a nm²", "face": "CsCl-type RuSi(110)", "about": "Part of a network of reactions for the thermal atomic layer deposition of RuSi on itself. The slab was cut from the crystal at rev-vdW-DF2's lattice (a = 2.931 Å), and is 6.3 Å thick, with its lowest 50% of atoms held and Ru and Si outermost. In rev-vdW-DF2 it had the lowest surface energy of 8 endings of 5 low-index faces that aren't polar, each in its smallest cell, at chemical potentials midway between those of the film's equilibria with its two neighbouring solids. In rev-vdW-DF2's tests of this slab with Cl, CO and an adatom, a finer k-mesh than the energies' moved an energy of adsorption by up to 0.03 eV (1.5%), a wider cell (where the site was the same) by 0.02 eV (1.1%), and more held layers by 0.04 eV (2.2%), where the percentages are of those energies' mean size. The film is taken to be this form of the crystal, though it may grow in another, or be amorphous.", "method": "Plane-wave PAW DFT in our DFT code. rev-vdW-DF2 made the structures and vibrations, from starts that learned potentials proposed, and r²SCAN+rVV10, optB88-vdW and RPBE are single points on those structures. optB88-vdW is close kin to rev-vdW-DF2, so their agreement shows little. RPBE has no dispersion, so it binds large fragments too weakly, to the slab and to each other. A star marks what is adsorbed. Energies are electronic, with no zero-point energy unless they say so. PET-MAD ran with D3 dispersion. The slab is Ru32Si32, with its lowest 32 atoms held, in a cell of 0.97 nm² by 27.5 Å, with a dipole correction. Its k-mesh is 2×2 shifted for structures and 3×3 for energies, which are extrapolated from a Gaussian smearing of 0.2 eV. Each energy had a search for lower electronic states. rev-vdW-DF2's also tested for a magnet, and the other methods have spin only where it found one. In a bond or a structure the slab's atoms are marked (s) and the layer's (l), and z is from the slab's highest atom under the layer alone. Atoms count as bonded within 1.22 times the sum of their covalent radii plus 0.1 Å, and hollows of different stacking aren't told apart. Wavenumbers are with the slab held still, so by the reduced mass the stretch of a bond to one of its atoms is too low, by up to about half where that atom is much the lighter. The layer is held still too, so the stretch of a heavy atom's bond to one of its light atoms can be several times too low. The layer serves as the surface. Its atoms stay near their places in the lowest arrangement found in which all touch the slab, and none of the slab's moves by over about 1.8 Å. Each energy is taken against that layer alone. Whatever the equation names is added to the whole layer. Whether such a layer would form, or last at a process's temperature, isn't tested here.", "the_layer_alone_in_rev-vdW-DF2": {"copies_by_their_bonds": {"Si to 1 Ru and 1 Si": 10, "Si to 2 Ru and 1 Si": 4}, "contacts_of_bonding_length_between_copies": {"Si–Si": 22}}, "known_errors": ["Against 9 binding energies of H, O and small molecules on Ru, Rh and Ir, derived from measurements, the mean absolute error was 0.33 eV (29% of the mean size) in rev-vdW-DF2, 0.49 (43%) in r²SCAN+rVV10, 0.33 (29%) in optB88-vdW and 0.29 (25%) in RPBE. In rev-vdW-DF2, all of them were too strong. RPBE's error is mostly that of NH₃ and two alkanes, which it binds too weakly or not at all. In rev-vdW-DF2, 7 differences between them of over 0.2 eV (0.61 on average) were 25% off, and 100% had the right sign. So rev-vdW-DF2 missed our pass mark (0.2 eV and 25%, with differences under 50% off and 85% right in sign). Trends between faces are barely tested. No measured case had a halogen, a precursor or a large ligand, or was on Mo or a compound.", "In all 26 whole reactions that were checked against tabulated enthalpies (of metal halides, carbonyls and RuO₄), all four methods put the way from the gaseous precursor to the film too far uphill, by a mean 1.6 to 1.9 eV a molecule (47% to 57% of the mean size). Their spread doesn't show this error, and how it's shared among the steps is unknown.", "That check is of clean faces. Among spectators only two values were checked, water's binding among O on Ru and CO's barrier to burning among O on Rh (with 0.44 of a layer, against the measured 0.5), and the mean absolute error was 0.18 eV (20% of the mean size) in rev-vdW-DF2, 0.33 (37%) in r²SCAN+rVV10, 0.18 (21%) in optB88-vdW and 0.27 (30%) in RPBE. These are too few for a pass.", "A lower arrangement may exist. A fragment that is no step's reactant has seldom had such a start.", "Of 161 random states and tops on covered faces, a search twice as long from another seed found one lower by over 0.1 eV for 29 (18%), by 1.12 eV at most, and only a higher one for 25. It found one for 1 of the 2 that had none.", "In 14 random cases with no spin in the narrower cells, VASP's r²SCAN+rVV10 gave the saddles' heights over their two ends within 0.008 eV of this program's on average (1.0% of their mean size), and 0.04 eV at worst."], "search": "The learned potential PET-MAD relaxed 112 starts, and then 96 changes to the lowest. Another learned potential relaxed the lowest again, with more starts. DFT relaxed 4 of the proposed structures.", "reaction": "Ru(solid) + 6 CH4(g) → Ru(CH3C(CH)C(CH2)CH3)* + 7.5 H2(g)", "its_energy_eV": {"covered": {"rev-vdW-DF2": 4.56, "r²SCAN+rVV10": 5.05, "optB88-vdW": 4.47, "RPBE": 6.12, "range": "1.65 eV, 33% of their mean size (0.58 eV without RPBE)", "signs": "agree"}, "clean": {"rev-vdW-DF2": 5.86, "r²SCAN+rVV10": 6.42, "optB88-vdW": 5.83, "RPBE": 7.61}}, "rise_from_the_clean_face_eV": {"rev-vdW-DF2": -1.29, "r²SCAN+rVV10": -1.37, "optB88-vdW": -1.36, "RPBE": -1.49, "range": "0.20 eV, 15% of their mean size (0.08 eV without RPBE)", "signs": "agree"}, "in_rev-vdW-DF2": {"bonded": "Ru to 6 Si; C to 1 Si", "bonded_on_the_clean_face": "Ru to 2 Ru and 2 Si; C to 1 Ru", "bonds_to_the_slab_Å": {"Ru1–Si(l)": [2.32, 2.39, 2.44, 2.46, 2.47], "Ru1–Si(s)": [2.95], "C2–Si(l)": [1.86]}, "own_bonds_Å": {"C2–C4": 1.35, "C4–C5": 1.51, "Ru1–C9": 2.3, "C4–C9": 1.51, "Ru1–C10": 2.22, "C9–C10": 1.42, "C9–C13": 1.52}, "bader_charge_e": -1.31, "bader_charges_e": {"Ru1": -0.5, "C2": -0.72, "C4": -0.02, "C5": 0.02, "C9": -0.08, "C10": -0.12, "C13": 0.03}, "work_function_eV": {"the_layer_alone": 4.31, "with_it": 3.79}, "structure_Å": "Ru1 0.00 0.00 2.81; C2 2.54 0.64 5.00; H3 3.39 1.09 5.53; C4 1.52 0.11 5.69; C5 1.47 0.11 7.20; H6 2.29 0.72 7.62; H7 0.51 0.51 7.57; H8 1.57 -0.91 7.61; C9 0.34 -0.55 5.02; C10 -0.86 0.19 4.85; H11 -1.82 -0.32 4.92; H12 -0.88 1.25 5.13; C13 0.24 -2.03 5.33; H14 1.11 -2.60 4.95; H15 0.20 -2.19 6.42; H16 -0.67 -2.48 4.91; Si(s) -0.84 0.13 -0.01; Si(l) -2.03 0.96 1.98; Si(l) 1.43 -1.59 1.91; Si(l) -1.31 -1.98 2.28; Si(l) -0.08 2.42 2.33; Si(l) 2.34 0.65 3.14"}, "notes": ["Ru(CH3C(CH)C(CH2)CH3)* is bound differently on the clean face (Ru to 2 Ru and 2 Si; C to 1 Ru), so the two faces' values are of unlike states."], "doubts": ["Some of these results are doubtful; see the notes after them."], "notes_on_the_results": {"doubts": ["Ru(CH3C(CH)C(CH2)CH3)* moves distant atoms of the slab or the layer by up to 1.06 Å, so its energy may include a change of the face itself.", "In rev-vdW-DF2 1 of 4 starts of Ru(CH3C(CH)C(CH2)CH3)* didn't stay as they were. The lowest of those moved an atom of the surface by 2.0 Å, 0.40 eV above the given state."]}, "run_times": ["a search for a fragment's layers with the learned potential PET-MAD (84 atoms): 1,604 s on 16 vCPUs (AMD EPYC).", "anneals by molecular dynamics, and relaxations with a learned potential, and not DFT (78 atoms): 102 s on one shared H100.", "relaxations with a learned potential, and not DFT, 2 runs (78 to 94 atoms): 2 to 35 s each on one shared H100.", "rev-vdW-DF2 relaxation of a slab in our DFT code, 9 runs (78 to 94 atoms): 53 to 702 s each on 16 vCPUs (AMD EPYC, Intel Xeon).", "rev-vdW-DF2 single point on a slab in our DFT code, with a search for lower electronic states, 4 runs (78 to 94 atoms): 35 to 329 s each on 16 vCPUs (AMD EPYC, Intel Xeon).", "a search for a fragment's poses with the learned potential PET-MAD (94 atoms): 1,640 s on 16 vCPUs (Intel Xeon).", "r²SCAN+rVV10 single point on a slab in our DFT code, with a search for lower electronic states, 2 runs (78 to 94 atoms): 111 to 134 s each on 16 vCPUs (AMD EPYC, Intel Xeon).", "optB88-vdW single point on a slab in our DFT code, with a search for lower electronic states, 2 runs (78 to 94 atoms): 30 to 47 s each on 16 vCPUs (AMD EPYC, Intel Xeon).", "RPBE single point on a slab in our DFT code, with a search for lower electronic states, 2 runs (78 to 94 atoms): 26 to 29 s each on 16 vCPUs (AMD EPYC).", "rev-vdW-DF2 force constants of an adsorbate by finite differences in our DFT code, 3 runs (94 atoms): 417 to 757 s each on 16 vCPUs (AMD EPYC, Intel Xeon)."]}